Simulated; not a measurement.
{"formula": "AgAlSeS", "space_group": "Cc", "property": "point defect", "of": {"defect": "interstitial H"}, "method": {"name": "r²SCAN supercell at one k-point, searched from several starting structures in PBEsol, corrected for its size, and set against HSE06's band edges", "program": "VASP 6.6.1, with our DFT code for the band edges and the permittivity, and pydefect 0.10.1 for the correction", "known_error": "Hydrogen's levels were 0.07 eV from measured ones on average in eight semiconductors; formation energies were 0.5 eV off for Schottky and Frenkel pairs, nearly all in halides, and a like calculation of neutral oxygen vacancies was 0.8 eV off."}, "notes": ["Charges from +1 to −1 were calculated, in a supercell of 48 atoms whose images lie 10.7 Å apart. There, at one mean-value k-point, away from Γ, VASP relaxed twelve defect structures with PBEsol, and then, with r²SCAN, the best at each charge that the defect held. A relaxation stops, often at its first step in the second functional, once it is predicted to gain under 4 meV more in the first or 8 meV in the second, and that gain is counted. One that runs out of steps may have up to 50 meV left. The size correction (after Kumagai and Oba) uses a static permittivity of 7.8 to 8.3 by axis.", "H₂ is taken as no richer than at 1000 K and 1 bar, and all else is at 0 K. Steam and hydrogen's other gaseous compounds are counted only as solids at 0 K, so in a crystal that hydrogen reduces easily the true formation energy is higher.", "Only its likeliest places were calculated, so a lower one may have been missed. Only the nearest neighbours are listed, so longer bonds may be left out. HSE06 often makes so wide a gap too narrow, by a few tenths of an eV or, in the widest, by over 2 eV, so levels may lie further from one edge or both than is given, and one just inside the true gap may be missed. The edges' error also passes into the formation energies of charged states, and of those with a shallow or localised carrier.", "The remaining notes are on the crystal's structure and ground state.", "r²SCAN puts Cu's and Ag's filled d levels too high, so such a compound's gap is typically 0.6 to 1.1 eV too narrow, and can close."], "structure": {"cell": {"a": 8.291, "b": 8.303, "c": 6.677, "beta": 127.36}, "sites": [["Ag", "4a", 0, 0.1414, 0], ["Al", "4a", 0.016, 0.3799, 0.5011], ["Se", "4a", 0.1545, 0.1399, 0.747], ["S", "4a", 0.1173, 0.4013, 0.2543]], "relaxed_in": "r²SCAN", "starting_structure": "a calculated one, made by putting other elements into a structure from the Materials Project or the Crystallography Open Database and relaxing it with the learned potential PET-OMat"}, "values": {"host_band_gap_eV": 2.68, "stable_charges": [1, -1], "transition_levels": [{"charges": "+1/-1", "above_valence_band_eV": 1.63, "below_conduction_band_eV": 1.05}], "formation_energy_with_fermi_level_at_valence_band_top_eV": {"+1": 0.35, "0": 2.36, "-1": 3.61}, "formation_energy_with_fermi_level_in_mid_gap_eV": 1.69, "growth_for_these_energies": {"favours_the_defect": "most", "chemical_potentials_from_elements_at_0_K_eV": {"H": -0.71}, "in_equilibrium_with": ["H₂ gas at 1000 K and 1 bar"]}, "capture_of_a_carrier": {"charge_before": 0, "captures": "electron", "zero_phonon_line_eV": 1.43, "relaxation_energy_eV": 1.13, "mean_phonon_energy_meV": 28, "huang_rhys_factor": 40.3, "classical_barrier_to_nonradiative_capture_eV": 0.02, "emission_peak_if_radiative_eV": null, "emission_width_at_300_K_eV": null}}, "ground_state": {"method": "r²SCAN", "program": "our DFT code", "energy_above_hull_meV_per_atom": 4, "magnetic_order": "none"}, "notes_on_the_results": {"notes": ["Aligned by the mean electrostatic potential, HSE06's valence-band top lies 0.47 eV below r²SCAN's, and its conduction-band bottom 0.11 eV above r²SCAN's, whose gap is 2.10 eV with the supercell's settings. Unless it is said below, a deep level stays put while those edges move, so its depth changes by that edge's shift.", "The level (+1/−1) takes more than one electron at once (negative U), and there the charge 0 lies 0.38 eV higher.", "At a charge of +1, it has 1 S at 1.38 Å, and one Ag atom has moved 0.9 Å away from it. At a charge of −1, it has 2 Al at 1.77 to 1.81 Å.", "At a charge of 0 the defect can capture an electron from the conduction-band bottom, which frees 1.43 eV. The atoms then move, by 10.1 amu^½ Å in mass-weighted distance, and give 1.13 eV to phonons, so the emission peaks at 0.30 eV. Of that relaxation, 0.12 eV is the correction for the cell's size, mostly for the ions' polarisation beyond it. The motion and its forces are only those within the cell. By the forces that set off that motion, the phonons' mean energy is 28 meV, and so the Huang–Rhys factor is 40. That makes the band 0.42 eV wide at half its height in the cold, and 0.59 eV at 300 K. The two states' parabolas cross 0.02 eV up, which is the classical barrier to capture without light. Any error in HSE06's gap passes into these energies. This capture is at the level (0/−1), 1.25 eV above the valence-band top and 1.43 eV below the conduction-band bottom. That isn't among the levels above, since the state at a charge of 0 misses being stable by 0.38 eV where it comes nearest. In that state, with one unpaired electron and 59% of the atoms' spin on one H and two Ag, it has 2 Ag at 1.83 to 1.87 Å. Stiff modes rule the phonons' mean energy, so the Huang–Rhys factor is a lower bound. By these energies so much of what the capture frees goes to phonons that it would hardly give light, so its peak and width are only for information. In our tests in GaN, this method's emission peaks were 0.15 to 0.9 eV too low."]}, "run_times": {"this_property": ["Our DFT code, r²SCAN single point (8 atoms, 60 k-points): 10 s on 4 vCPUs (AMD EPYC).", "Our DFT code, HSE06 single point with band energies (8 atoms, 60 k-points, bands at 3 k-points): 54 s on 16 vCPUs (AMD EPYC).", "Our DFT code, r²SCAN single point with band energies (8 atoms, 5×5×5 k-mesh, bands at 4 k-points): 14 s on 4 vCPUs (AMD EPYC).", "Our DFT code, r²SCAN DFPT Γ-point phonons, permittivity and Born charges with their ground state (8 atoms, 80 k-points, further k-points of its own for the field's response): 42 s on 16 vCPUs (AMD EPYC).", "pydefect, finite-size charge corrections, 14 runs: 2 to 3 s each on 4 vCPUs (AMD EPYC), summing to 37 s.", "Its runs, timed or not, include those on the perfect crystal, and any on an element, but not those behind its hull of competing phases."]}}